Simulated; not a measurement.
{"formula": "HfZrO4", "space_group": "P-1", "property": "barrier to an ion's migration", "of": {"ion": "O", "charge": -2, "mechanism": "vacancy", "path": "the easiest"}, "method": {"name": "r²SCAN in a supercell, on paths from nudged elastic bands in the learned potential PET-MAD", "program": "The DFT code, with UPET 0.3.1 and ASE 3.30 for the paths", "known_error": "For doubly charged ions in crystals without moments we have compared only four barriers with measurements, which plain r²SCAN missed by 0.1 to 0.3 eV, three of them too low."}, "notes": ["The barrier is the least energy, above the lowest form of one isolated vacancy, at which the hops that were found join into an endless path. The energy to make the vacancy, its binding to other defects, and zero-point motion are left out.", "The supercell has 48 atoms and repeats every 8.5 Å, with the crystal's lattice held. The vacancy is made by removing O²⁻, against a uniform background charge, so no polaron goes with it.", "The potential's own values come from structures that the learned potential PET-MAD relaxed and DFT didn't. The potential was trained on r²SCAN, and has no notion of charge.", "An element's sites are numbered in the order in which the structure lists them.", "Fixed settings of the search for hops, unless a run says otherwise: BFGS relaxes the defect's forms to 0.015 eV/Å or for 150 steps, whichever comes first. A band starts with 5 to 9 images between its ends, and has springs of 1 eV/Å² and the improved tangent. FIRE moves it to 0.3 eV/Å or for 25 steps, and then, with its top image climbing and looser limits for the others, to 0.04 eV/Å or for 80 steps. A band that passes a resting place is split there. A top image that hasn't settled is then moved on its own, by BFGS. A hop is given up if its ends relax to other places, if over 0.12 eV/Å is left on its top image, or if an atom jumps over 2.2 Å between images. In a larger cell BFGS relaxes each form and saddle to 0.01 eV/Å or for 110 steps, with a saddle kept from moving along its band. Any band still running 120 minutes into the search is stopped, and so is any relaxation at 180 minutes.", "Fixed settings of DFT's correction of a hop: it takes up to 10 quasi-Newton steps, which start from the potential's force constants and move no atom over 0.2 Å. They end once the next is predicted to change the energy by under 0.02 eV, or 0.06 after the last that is allowed, and that change is added. A saddle whose first forces reach 0.15 eV/Å (rms) is also tested by a step off it, if any step is left.", "The values leave out spin–orbit coupling.", "The remaining notes are on the crystal's structure and ground state.", "The gap in r²SCAN is typically 20 to 30% too narrow, by our tests."], "caution": "Some of these results are doubtful; see the notes after them.", "structure": {"cell": {"a": 5.134, "b": 5.204, "c": 5.313, "alpha": 89.89, "beta": 80.57, "gamma": 89.85}, "sites": [["Hf", "2i", 0.223, 0.4588, 0.2084], ["Zr", "2i", 0.2246, 0.0427, 0.7095], ["O", "2i", 0.0505, 0.7553, 0.9783], ["O", "2i", 0.052, 0.7404, 0.4781], ["O", "2i", 0.429, 0.1673, 0.3436], ["O", "2i", 0.4319, 0.3343, 0.8448]], "relaxed_in": "r²SCAN", "starting_structure": "an ordered model of a disordered alloy, made by putting other elements into a structure from the Materials Project or the Crystallography Open Database and relaxing it with the learned potential PET-OMat"}, "values": {"barrier_eV": 0.91, "path_crosses_the_crystal": "along c", "hops_calculated_in_DFT": [{"between": "O4 and O3", "length_Å": 2.78, "saddle_above_the_lowest_form_eV": 0.82}, {"between": "O3 and O2", "length_Å": 2.54, "saddle_above_the_lowest_form_eV": 0.83}, {"between": "O4 and O4", "length_Å": 2.56, "saddle_above_the_lowest_form_eV": 0.91}, {"between": "O4 and O3", "length_Å": 2.81, "saddle_above_the_lowest_form_eV": 0.91}, {"between": "O2 and O2", "length_Å": 2.56, "saddle_above_the_lowest_form_eV": 1.05}], "energy_above_the_lowest_form_eV": {"O4": 0.0, "O3": 0.02, "O2": 0.73}, "neighbours_of_the_moving_ion": {"at_the_limiting_saddle": "1 Zr at 2.06 Å and 1 Hf at 2.15 Å", "nearest_other_atom_there": "O at 2.64 Å", "nearest_Zr_there_had_they_not_moved": "1.93 Å", "nearest_Zr_when_it_is_on_its_lattice_site": "2 at 2.06 to 2.15 Å"}, "by_the_learned_potential_alone": {"barrier_without_size_correction_eV": 0.9, "energies_along_the_limiting_hop_without_size_correction_eV": [0.0, 0.14, 0.47, 0.79, 0.9, 0.54, 0.11], "limiting_hop_bows_by_Å": 0.4}}, "ground_state": {"method": "r²SCAN", "program": "dft", "energy_above_hull_meV_per_atom": 0, "magnetic_order": "none"}, "notes_on_the_results": {"notes": ["As the potential relaxes it in this supercell, without DFT, the vacancy is lowest at O4. It is 0.11 eV higher at O3, 0.55 eV higher at O2 and 0.57 eV higher at O1.", "The barrier isn't corrected for the strain between the defect and its periodic copies, which is often worth 0.1 eV. The potential's correction, from a cell of 288 atoms (15.9 Å), wasn't applied, since its energies, on structures that it relaxed and DFT didn't, shift there against each other by up to 0.56 eV, which is more than strain would explain, so the cell's size may matter more than usual. By a sum over point charges, the charge's interaction with its copies makes the barrier too high by about 0.7 eV divided by the static permittivity, which wasn't calculated.", "On the potential's vacancy and saddle, r²SCAN found forces of 0.20 eV/Å (rms). Relaxing them in r²SCAN moved atoms by up to 0.07 Å. That took 1 step for the vacancy and 1 step for the saddle.", "Joining hops into one network in all three directions takes 1.06 eV, by a calculation that rests partly on structures which only the potential relaxed.", "In the supercell the potential has 0.87 eV for the saddle that limits its own easiest path, and on the same structures, with no atom moved, a second potential, PET-OMat, has 0.90 eV.", "The search follows a limited number of forms and hops, and can miss a lower path. Of 29 candidate hops, 10 were followed to a saddle."]}, "run_times": {"this_property": ["The learned potential PET-MAD, relaxations and nudged elastic bands for a vacancy's hops (47 atoms, at least 10 paths, minima and saddles relaxed again with 287 atoms): 6.7 min on 16 vCPUs (AMD EPYC).", "The learned potential PET-MAD, finite-difference Hessian to precondition DFT's steps, 8 runs (47 atoms): 39 to 44 s each on 4 vCPUs (AMD EPYC), summing to 5.5 min.", "r²SCAN single point, 23 runs (47 atoms, 1 k-point, charged cell): 10 to 16 s each on 4 vCPUs (AMD EPYC), summing to 5.1 min.", "Together these used 2.5 vCPU-hours."]}}